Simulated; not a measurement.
{"formula": "InGa7Sb8", "space_group": "F-43m", "property": "core-level binding energy in X-ray photoemission", "of": {"line": "Sb 3d5/2"}, "method": {"name": "HSE06 without the valence electrons' spin–orbit coupling, with a core electron taken out of one atom in a supercell of 64 atoms, and the valence electrons relaxed (ΔSCF)", "program": "dft", "known_error": "In our tests without moments, this calculation in HSE06 put 15 measured lines of elements past Ti too low by 0.4 to 2.8 eV, so only differences between one element's crystals should be set against measurements."}, "notes": ["The hole leaves the supercell charged. The DFT code adds 0.10 eV for its periodic images, with the electrons' permittivity of 15.9 that it gives in r²SCAN.", "Counted from the valence band's top, an energy tells as much of that top as of the atom's charge, and a spectrum that is counted from the Fermi level would lie higher.", "If the valence band's top is mainly of the p states of Sb, spin–orbit coupling would raise it, and the energy with it, by tenths of an eV.", "The sites of Sb are numbered as the structure lists them, and a value without a site is the mean over its atoms.", "The energies are the calculation's own, with no measured line to set their scale. In the supercell, the DFT code's search for a lower state of the electrons was off. Satellites, vibrations and surfaces are left out.", "The remaining notes are on the crystal's structure and ground state.", "With spin–orbit coupling a gap in r²SCAN+rVV10 is usually too narrow, so it needn't be nearer the real one than the gap without."], "caution": "The crystal's structure or ground state is in some doubt; see the notes after the results.", "structure": {"cell": {"a": 12.317}, "sites": [["In", "4a", 0, 0, 0], ["Ga", "4b", 0.5, 0.5, 0.5], ["Ga", "24g", 0.0002, 0.25, 0.25], ["Sb", "16e", 0.375, 0.375, 0.375], ["Sb", "16e", 0.8707, 0.8707, 0.8707]], "relaxed_in": "r²SCAN+rVV10", "starting_structure": "an ordered model of a disordered alloy, made by putting other elements into a structure from the Materials Project or the Crystallography Open Database and relaxing it with the learned potential PET-OMat"}, "values": {"binding_energy_from_the_valence_band_top_eV": 524.99, "binding_energy_from_the_valence_band_top_by_site_eV": {"Sb1": 525.05, "Sb2": 524.92}, "counted_from": "the valence band's top"}, "ground_state": {"method": "r²SCAN+rVV10", "program": "dft", "energy_above_hull_meV_per_atom": 10, "magnetic_order": "none"}, "notes_on_the_results": {"notes": ["The same calculation in plain r²SCAN gives a mean of 527.73 eV. Part of that difference is the core's own, and alike in all of the element's crystals.", "The remaining notes are on the crystal's structure and ground state.", "In r²SCAN+rVV10, a gap as narrow as this crystal's is often half the real one, or less."]}, "run_times": {"this_property": ["HSE06 single point (16 atoms, 16 k-points): 37 s on 16 vCPUs (AMD EPYC).", "r²SCAN DFPT permittivity and Born charges with their ground state (16 atoms, 4×4×4 k-mesh, 7×7×7 k-mesh for the density and further k-points of its own for the field's response): 1.7 min on 16 vCPUs (AMD EPYC).", "pydefect, image-charge correction: 2 s on 4 vCPUs (AMD EPYC).", "HSE06 ΔSCF core-level binding energy from a ground state and a spin-polarised core-hole run, 2 runs (64 atoms, 4 k-points): 27 to 42 min each on 32 vCPUs (Intel Xeon).", "r²SCAN+rVV10 single point (16 atoms, 16 k-points): 9 s on 4 vCPUs (AMD EPYC).", "r²SCAN single point (16 atoms, 16 k-points): 9 s on 4 vCPUs (AMD EPYC).", "r²SCAN ΔSCF core-level binding energy from a ground state and a spin-polarised core-hole run, 2 runs (64 atoms, 4 k-points): 74 to 99 s each on 16 vCPUs (AMD EPYC).", "Together these used 38 vCPU-hours."]}}